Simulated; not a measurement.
{"material": "amorphous Zr₀.₉Hf₀.₁O₂ on monolayer MoTe₂", "family": "amorphous insulators on monolayer channels", "design": {"channel": "MoTe2", "host": "Zr", "guest": "Hf", "share": 0.1, "nitrogen": 0}, "what": "one periodic stack of amorphous Zr₀.₉Hf₀.₁O₂ and monolayer MoTe₂, with two interfaces", "formula": "Hf5Mo12Zr41H8O96Te24", "method": "A stack is periodic, with one perfect trigonal prismatic sheet of 12 formula units between the two faces of a film of the insulator. The film was melted and quenched alone by the learned potential PET-MAD, with every mass set to 25 u, and four hydrogens on each face, which extra anions balance (two H₂O in an oxide). Restraints kept it within 21 Å, the anions apart, and each hydrogen on an anion near its face. That potential, with D3's dispersion, laid the sheet on the film and set the stack's height. Then r²SCAN+rVV10 relaxed its atoms for up to about eight steps at Γ, and r²SCAN at one other k-point lined up the sheet and the film's middle by the potentials at their atoms. The insulator's edges are medians over 6 cells of the glass alone, which PET-MAD quenched and r²SCAN relaxed. They are from PBE0 with 1/ε∞ of exact exchange, in one snapshot of PET-MAD's zero-point and 300 K vibrations. The sheet is cut from the 2H crystal, as r²SCAN+rVV10 relaxes that. Its edges are the free sheet's in HSE06, each moved as spin–orbit coupling moves r²SCAN's. The code is our DFT code, but for the crystal, the spin–orbit shifts and the glass's ε∞, which are VASP's.", "check_against_measurements": {"summary": "This method failed its check, against 20 barriers for holes by photoemission on MoS₂ and WS₂ of one or more layers. A change of insulator was 1.31 eV off (root mean square), where 0.5 was allowed and predicting no change gives 1.28. The values were 1.0 eV off, and the worst, one each of TiO₂ and ZnO, 2.5 eV. Three changes of channel on silica were 0.95 eV off, against 0.57. Six conduction edges by internal photoemission were from 0.4 eV too low to 1.4 eV too high. These figures are from before hydrogen was tethered to the anions in the melt. The channel's gap, which the barrier for electrons subtracts, is unchecked, as are the density, the permittivity and the bonds.", "properties": {}}, "caveats": ["The barriers rest on the dipoles of the film's faces, which the potential and the assumed amount of hydrogen set, and the standard errors leave that out. The potential feels no long-range field, and nothing keeps a film unpolarised. So a stack's barriers are for the film's middle, between faces whose own can differ by 2 eV. An insulator that is grown on a sheet may meet it quite differently, and its screening of the sheet's gap isn't included.", "A stack has a gap if r²SCAN gives it over 0.3 eV at its one k-point. The others are averaged in, and the mean is unsound if they are the majority.", "By our own rule, a cell is partly crystallised if its cations' strongest Bragg peak is over half a perfect crystal's. Glassy ones have 0.15 to 0.4 of it, and some lie between.", "The hybrid's gaps of these glasses can miss those of real films by about 2 eV either way. Silica's is 9.9 eV against a measured 8.9 (Afanas'ev and Stesmans, 2000).", "The quick quench leaves defects in some films, such as molecules of water, or silicon with under four anions."], "this_stack": {"electron_barrier_ev": 1.571, "hole_barrier_ev": 2.631, "r2scan_gap_at_one_k_point_ev": 1.511}, "mean_of_all_stacks": {"electron_barrier_ev": 1.371, "hole_barrier_ev": 2.832, "percent_with_a_gap": 100.0}, "partly_crystallised": false, "strongest_bragg_peak_of_the_cations": 0.259, "closest_pair_across_without_hydrogen": {"atoms": "Te–O", "angstrom": 3.01}, "hydrogens_on_no_anion": 0, "oxygens_with_two_or_more_hydrogens": 1, "quench_ps": 14.1, "structure_from_learned_potential": {"lattice_angstrom": [[12.271, 0.0, 0.0], [-6.135, 10.627, 0.0], [0.0, 0.0, 24.374]], "sites_fractional": [["Mo", 0.1764, 0.6736, 0.0839], ["Te", 0.8442, 0.3391, 0.0086], ["Te", 0.8433, 0.3412, 0.1567], ["Mo", 0.3435, 0.0072, 0.0833], ["Te", 0.0112, 0.6732, 0.0091], ["Te", 0.0088, 0.6726, 0.1569], ["Mo", 0.176, 0.1721, 0.0815], ["Te", 0.8443, 0.8407, 0.0093], ["Te", 0.8436, 0.8391, 0.1573], ["Mo", 0.3432, 0.507, 0.0826], ["Te", 0.0071, 0.1715, 0.0101], ["Te", 0.0115, 0.173, 0.1565], ["Mo", 0.5112, 0.8413, 0.0841], ["Te", 0.1759, 0.5073, 0.0101], ["Te", 0.177, 0.5064, 0.1569], ["Mo", 0.5101, 0.3406, 0.0805], ["Te", 0.1771, 0.0045, 0.0089], ["Te", 0.1761, 0.0075, 0.1563], ["Mo", 0.678, 0.6737, 0.0823], ["Te", 0.3418, 0.3408, 0.0077], ["Te", 0.3432, 0.3385, 0.154], ["Mo", 0.843, 0.0058, 0.0839], ["Te", 0.5105, 0.6747, 0.0096], ["Te", 0.5113, 0.6721, 0.1564], ["Mo", 0.677, 0.1747, 0.0827], ["Te", 0.3439, 0.8391, 0.0108], ["Te", 0.3435, 0.8406, 0.1578], ["Mo", 0.844, 0.5064, 0.0821], ["Te", 0.5097, 0.1722, 0.0082], ["Te", 0.5098, 0.1768, 0.1557], ["Mo", 0.0101, 0.8394, 0.0831], ["Te", 0.6782, 0.5077, 0.0077], ["Te", 0.6764, 0.5054, 0.1549], ["Mo", 0.0094, 0.3396, 0.0833], ["Te", 0.6768, 0.0064, 0.01], ["Te", 0.6785, 0.0096, 0.1577], ["Zr", 0.4845, 0.9236, 0.5853], ["O", 0.4028, 0.2091, 0.5291], ["O", 0.9373, 0.2006, 0.3926], ["Zr", 0.7162, 0.1335, 0.3002], ["O", 0.2858, 0.7917, 0.3183], ["O", 0.2074, 0.0156, 0.6051], ["O", 0.3005, 0.9226, 0.877], ["O", 0.2214, 0.236, 0.5905], ["O", 0.886, 0.5901, 0.6099], ["Hf", 0.3674, 0.1901, 0.6155], ["Zr", 0.2817, 0.6383, 0.3741], ["O", 0.5585, 0.3815, 0.3804], ["O", 0.1508, 0.9594, 0.5055], ["Zr", 0.6347, 0.2332, 0.5394], ["Zr", 0.9665, 0.7164, 0.8076], ["Zr", 0.4851, 0.595, 0.6127], ["Zr", 0.384, 0.3886, 0.3945], ["Zr", 0.0686, 0.304, 0.3149], ["Hf", 0.7906, 0.6636, 0.3342], ["O", 0.25, 0.3996, 0.8201], ["Zr", 0.6883, 0.4719, 0.6164], ["O", 0.9721, 0.8404, 0.5917], ["O", 0.7154, 0.4946, 0.2972], ["O", 0.1096, 0.6668, 0.389], ["O", 0.2629, 0.9956, 0.3115], ["O", 0.0532, 0.8961, 0.8345], ["O", 0.4301, 0.3768, 0.7464], ["Zr", 0.0702, 0.043, 0.5637], ["O", 0.7761, 0.3576, 0.6398], ["O", 0.3994, 0.7283, 0.6147], ["O", 0.3187, 0.1724, 0.4243], ["O", 0.486, 0.4574, 0.2655], ["O", 0.1943, 0.3413, 0.256], ["Zr", 0.6269, 0.1646, 0.6712], ["O", 0.6464, 0.2608, 0.4574], ["O", 0.6685, 0.6408, 0.5808], ["Hf", 0.6825, 0.4474, 0.4459], ["O", 0.4787, 0.4141, 0.6045], ["O", 0.4927, 0.6274, 0.7517], ["O", 0.7688, 0.9948, 0.3062], ["O", 0.6993, 0.1424, 0.3786], ["O", 0.8512, 0.7762, 0.7712], ["O", 0.399, 0.1922, 0.8458], ["O", 0.0673, 0.9077, 0.7129], ["O", 0.5597, 0.2046, 0.736], ["Zr", 0.9315, 0.7334, 0.6699], ["Hf", 0.307, 0.8511, 0.799], ["Zr", 0.6783, 0.7031, 0.7298], ["O", 0.003, 0.718, 0.4836], ["O", 0.1646, 0.146, 0.9047], ["O", 0.9914, 0.4026, 0.7705], ["O", 0.4908, 0.0488, 0.5163], ["O", 0.3536, 0.26, 0.3244], ["Zr", 0.9539, 0.2339, 0.74], ["O", 0.2387, 0.6217, 0.459], ["Zr", 0.6043, 0.8337, 0.3344], ["Zr", 0.5461, 0.3402, 0.3017], ["O", 0.677, 0.8693, 0.7476], ["O", 0.9273, 0.0536, 0.7144], ["O", 0.9273, 0.0341, 0.6064], ["O", 0.8632, 0.596, 0.8628], ["O", 0.5611, 0.9481, 0.6724], ["O", 0.3837, 0.5444, 0.381], ["Zr", 0.7928, 0.8252, 0.5788], ["O", 0.9635, 0.6362, 0.7326], ["O", 0.8969, 0.9049, 0.5092], ["Zr", 0.888, 0.0143, 0.3706], ["Zr", 0.2469, 0.944, 0.6827], ["O", 0.6837, 0.4272, 0.533], ["Zr", 0.3234, 0.4567, 0.7461], ["O", 0.8336, 0.3032, 0.5332], ["O", 0.0517, 0.3349, 0.9047], ["Zr", 0.1049, 0.7869, 0.5594], ["O", 0.6616, 0.1111, 0.5914], ["O", 0.7425, 0.091, 0.4854], ["O", 0.41, 0.6673, 0.2911], ["Zr", 0.4112, 0.213, 0.7645], ["O", 0.3116, 0.8283, 0.7151], ["O", 0.7043, 0.9316, 0.5879], ["O", 0.4926, 0.8341, 0.5118], ["O", 0.5566, 0.1717, 0.2973], ["O", 0.4195, 0.0333, 0.6343], ["Zr", 0.7481, 0.9639, 0.6784], ["O", 0.7152, 0.5803, 0.686], ["Zr", 0.0066, 0.9889, 0.7673], ["Zr", 0.5635, 0.9516, 0.4495], ["O", 0.5474, 0.9493, 0.2917], ["Zr", 0.9827, 0.8606, 0.4482], ["O", 0.5607, 0.2649, 0.6171], ["Zr", 0.8419, 0.1269, 0.5606], ["O", 0.1428, 0.4806, 0.3407], ["O", 0.4617, 0.814, 0.388], ["O", 0.2749, 0.608, 0.7396], ["Zr", 0.1926, 0.1071, 0.357], ["O", 0.8953, 0.2588, 0.2847], ["O", 0.964, 0.7333, 0.3016], ["O", 0.667, 0.7175, 0.3131], ["O", 0.8564, 0.4492, 0.4316], ["O", 0.9697, 0.1508, 0.809], ["O", 0.1351, 0.7043, 0.8056], ["O", 0.3295, 0.4801, 0.6577], ["O", 0.7814, 0.6179, 0.4126], ["Zr", 0.0364, 0.5673, 0.4572], ["O", 0.0144, 0.1688, 0.5221], ["O", 0.0187, 0.3825, 0.4591], ["O", 0.4242, 0.0008, 0.4135], ["O", 0.587, 0.742, 0.6636], ["O", 0.1397, 0.9204, 0.3979], ["O", 0.3112, 0.143, 0.6925], ["O", 0.0387, 0.0972, 0.3169], ["O", 0.1886, 0.2867, 0.3759], ["O", 0.1317, 0.3165, 0.7099], ["O", 0.7772, 0.1461, 0.7026], ["Hf", 0.092, 0.5673, 0.737], ["O", 0.0467, 0.0664, 0.4261], ["Zr", 0.4491, 0.7638, 0.7104], ["O", 0.468, 0.8424, 0.794], ["O", 0.4054, 0.5601, 0.54], ["Zr", 0.4199, 0.9831, 0.3304], ["O", 0.2708, 0.3506, 0.4711], ["Zr", 0.1214, 0.2518, 0.857], ["Zr", 0.0862, 0.2589, 0.4502], ["Zr", 0.2284, 0.0554, 0.8601], ["Zr", 0.9464, 0.443, 0.6], ["O", 0.0651, 0.5045, 0.6615], ["O", 0.8143, 0.8213, 0.6666], ["Zr", 0.1528, 0.3463, 0.6254], ["Zr", 0.4057, 0.3885, 0.5241], ["Zr", 0.1287, 0.8034, 0.3362], ["O", 0.0773, 0.601, 0.5435], ["O", 0.6961, 0.9145, 0.4057], ["Zr", 0.3367, 0.0575, 0.4729], ["O", 0.1683, 0.4667, 0.5695], ["O", 0.1155, 0.7762, 0.6439], ["O", 0.2859, 0.8241, 0.5529], ["O", 0.5203, 0.4596, 0.4642], ["Zr", 0.8209, 0.2635, 0.4396], ["O", 0.9558, 0.2715, 0.6172], ["O", 0.8878, 0.8499, 0.3784], ["O", 0.1744, 0.1286, 0.7948], ["Zr", 0.2829, 0.6439, 0.5404], ["O", 0.2947, 0.9955, 0.7733], ["H", 0.412, 0.5901, 0.2833], ["H", 0.5599, 0.5392, 0.261], ["H", 0.2733, 0.3457, 0.2652], ["H", 0.3789, 0.6905, 0.2594], ["H", 0.0459, 0.4051, 0.8909], ["H", 0.3078, 0.8898, 0.9121], ["H", 0.8086, 0.5169, 0.8794], ["H", 0.5567, 0.8769, 0.8014]]}, "structure_after_r2scan": {"lattice_angstrom": [[12.271, 0.0, 0.0], [-6.135, 10.627, 0.0], [0.0, 0.0, 24.374]], "sites_fractional": [["Mo", 0.2157, 0.7328, 0.088], ["Te", 0.8821, 0.3995, 0.0134], ["Te", 0.8832, 0.4028, 0.1625], ["Mo", 0.3825, 0.067, 0.0896], ["Te", 0.05, 0.7339, 0.014], ["Te", 0.0492, 0.733, 0.1616], ["Mo", 0.2159, 0.2318, 0.0872], ["Te", 0.8842, 0.9011, 0.0129], ["Te", 0.8817, 0.8986, 0.1623], ["Mo", 0.3809, 0.5665, 0.0869], ["Te", 0.0472, 0.2306, 0.015], ["Te", 0.0462, 0.2293, 0.1602], ["Mo", 0.5481, 0.9016, 0.0885], ["Te", 0.2132, 0.5653, 0.0134], ["Te", 0.2146, 0.5652, 0.1616], ["Mo", 0.5495, 0.4036, 0.0857], ["Te", 0.2182, 0.0645, 0.0147], ["Te", 0.2146, 0.0671, 0.1629], ["Mo", 0.7175, 0.7354, 0.0864], ["Te", 0.3801, 0.3998, 0.0123], ["Te", 0.3833, 0.4007, 0.1596], ["Mo", 0.8794, 0.0632, 0.0878], ["Te", 0.5485, 0.7353, 0.0139], ["Te", 0.5502, 0.7337, 0.1604], ["Mo", 0.7167, 0.2366, 0.0885], ["Te", 0.3819, 0.9009, 0.0155], ["Te", 0.3811, 0.8991, 0.163], ["Mo", 0.8825, 0.5665, 0.0872], ["Te", 0.5487, 0.2332, 0.0144], ["Te", 0.5494, 0.2405, 0.1612], ["Mo", 0.0492, 0.9002, 0.0881], ["Te", 0.7176, 0.5687, 0.0125], ["Te", 0.7163, 0.5695, 0.1603], ["Mo", 0.0472, 0.399, 0.0878], ["Te", 0.7147, 0.0681, 0.0145], ["Te", 0.715, 0.0684, 0.1617], ["Zr", 0.4755, 0.9073, 0.5835], ["O", 0.3974, 0.1961, 0.5254], ["O", 0.9387, 0.1902, 0.3915], ["Zr", 0.7131, 0.1168, 0.2989], ["O", 0.2787, 0.7745, 0.3173], ["O", 0.1992, 0.9942, 0.6015], ["O", 0.282, 0.9108, 0.8755], ["O", 0.2055, 0.2107, 0.5917], ["O", 0.8736, 0.5736, 0.6079], ["Hf", 0.3556, 0.1739, 0.6115], ["Zr", 0.273, 0.6263, 0.3745], ["O", 0.555, 0.3383, 0.3788], ["O", 0.1433, 0.947, 0.503], ["Zr", 0.6236, 0.2158, 0.5379], ["Zr", 0.956, 0.7037, 0.807], ["Zr", 0.4727, 0.5766, 0.6111], ["Zr", 0.3854, 0.3841, 0.3833], ["Zr", 0.0629, 0.2924, 0.3154], ["Hf", 0.7852, 0.6475, 0.3297], ["O", 0.2361, 0.3858, 0.8185], ["Zr", 0.6759, 0.4549, 0.614], ["O", 0.9621, 0.8253, 0.5906], ["O", 0.7033, 0.4779, 0.2922], ["O", 0.1009, 0.6564, 0.3888], ["O", 0.2564, 0.9767, 0.3083], ["O", 0.0401, 0.8846, 0.8322], ["O", 0.4167, 0.3609, 0.7445], ["Zr", 0.0598, 0.026, 0.5628], ["O", 0.7638, 0.342, 0.6367], ["O", 0.3899, 0.7107, 0.6125], ["O", 0.3134, 0.1592, 0.4198], ["O", 0.4721, 0.4566, 0.3007], ["O", 0.2027, 0.3483, 0.2608], ["Zr", 0.6119, 0.1459, 0.6697], ["O", 0.6436, 0.2423, 0.4566], ["O", 0.6571, 0.6243, 0.5783], ["Hf", 0.6759, 0.4253, 0.4414], ["O", 0.4675, 0.3971, 0.6009], ["O", 0.4797, 0.6097, 0.7506], ["O", 0.7641, 0.9777, 0.3054], ["O", 0.6992, 0.1266, 0.3777], ["O", 0.8404, 0.7595, 0.7678], ["O", 0.3845, 0.1769, 0.8438], ["O", 0.0564, 0.8929, 0.71], ["O", 0.5445, 0.1865, 0.7342], ["Zr", 0.9198, 0.7168, 0.6684], ["Hf", 0.2955, 0.8397, 0.7981], ["Zr", 0.6651, 0.6836, 0.7284], ["O", 0.9961, 0.7054, 0.4825], ["O", 0.1447, 0.1364, 0.9018], ["O", 0.9831, 0.3888, 0.7692], ["O", 0.4818, 0.0339, 0.5144], ["O", 0.3465, 0.2326, 0.3165], ["Zr", 0.9417, 0.2205, 0.7357], ["O", 0.2299, 0.6115, 0.4588], ["Zr", 0.5977, 0.8178, 0.3337], ["Zr", 0.5412, 0.3178, 0.3002], ["O", 0.6625, 0.8503, 0.7459], ["O", 0.9144, 0.0381, 0.7123], ["O", 0.9161, 0.0169, 0.6049], ["O", 0.8516, 0.5828, 0.8615], ["O", 0.5493, 0.9303, 0.6706], ["O", 0.3721, 0.5356, 0.3859], ["Zr", 0.7821, 0.8091, 0.5764], ["O", 0.9512, 0.621, 0.7316], ["O", 0.8877, 0.8879, 0.5072], ["Zr", 0.8835, 0.0009, 0.3701], ["Zr", 0.2376, 0.9282, 0.6805], ["O", 0.6599, 0.4088, 0.5286], ["Zr", 0.3089, 0.4395, 0.7445], ["O", 0.8254, 0.289, 0.5327], ["O", 0.0279, 0.3301, 0.8999], ["Zr", 0.0987, 0.7753, 0.5585], ["O", 0.6514, 0.0952, 0.5898], ["O", 0.7382, 0.0764, 0.4849], ["O", 0.3974, 0.6492, 0.2918], ["Zr", 0.3958, 0.1962, 0.7623], ["O", 0.3027, 0.8142, 0.7146], ["O", 0.6934, 0.9143, 0.5873], ["O", 0.4869, 0.8222, 0.5099], ["O", 0.553, 0.1517, 0.2953], ["O", 0.4114, 0.0171, 0.6329], ["Zr", 0.7353, 0.9458, 0.6773], ["O", 0.7012, 0.562, 0.6835], ["Zr", 0.998, 0.9759, 0.764], ["Zr", 0.5583, 0.9387, 0.4478], ["O", 0.5426, 0.9315, 0.2911], ["Zr", 0.9789, 0.8489, 0.4464], ["O", 0.5491, 0.2486, 0.6153], ["Zr", 0.8334, 0.1119, 0.5603], ["O", 0.1307, 0.465, 0.3451], ["O", 0.4567, 0.8026, 0.3872], ["O", 0.2628, 0.5918, 0.7376], ["Zr", 0.1892, 0.0924, 0.3532], ["O", 0.8911, 0.2447, 0.2834], ["O", 0.9575, 0.7175, 0.2981], ["O", 0.6585, 0.6998, 0.3117], ["O", 0.8513, 0.4323, 0.4312], ["O", 0.9584, 0.1403, 0.8053], ["O", 0.1246, 0.6919, 0.8036], ["O", 0.3181, 0.4615, 0.6556], ["O", 0.774, 0.5941, 0.406], ["Zr", 0.03, 0.5543, 0.4566], ["O", 0.0067, 0.1555, 0.5214], ["O", 0.0154, 0.3679, 0.4593], ["O", 0.4185, 0.9875, 0.411], ["O", 0.5733, 0.7219, 0.6627], ["O", 0.1353, 0.9083, 0.3952], ["O", 0.3012, 0.1265, 0.6887], ["O", 0.0337, 0.0859, 0.3158], ["O", 0.19, 0.2751, 0.3744], ["O", 0.1207, 0.2998, 0.7071], ["O", 0.7633, 0.1289, 0.7006], ["Hf", 0.0805, 0.553, 0.7358], ["O", 0.0408, 0.0531, 0.4254], ["Zr", 0.4392, 0.7483, 0.7103], ["O", 0.4548, 0.8268, 0.7941], ["O", 0.4002, 0.5467, 0.5367], ["Zr", 0.4143, 0.9672, 0.328], ["O", 0.2692, 0.3319, 0.4726], ["Zr", 0.1013, 0.2449, 0.8567], ["Zr", 0.0877, 0.247, 0.4502], ["Zr", 0.213, 0.0463, 0.8596], ["Zr", 0.9361, 0.4279, 0.5984], ["O", 0.0523, 0.489, 0.6606], ["O", 0.8014, 0.8036, 0.6643], ["Zr", 0.1434, 0.3275, 0.6227], ["Zr", 0.4188, 0.3862, 0.5166], ["Zr", 0.1219, 0.7881, 0.3333], ["O", 0.0683, 0.5866, 0.5431], ["O", 0.6917, 0.9001, 0.4046], ["Zr", 0.3288, 0.045, 0.4688], ["O", 0.1596, 0.4507, 0.568], ["O", 0.1043, 0.7589, 0.643], ["O", 0.2776, 0.8084, 0.5526], ["O", 0.52, 0.4546, 0.4515], ["Zr", 0.8199, 0.2486, 0.4397], ["O", 0.9463, 0.2561, 0.6174], ["O", 0.8821, 0.8348, 0.3766], ["O", 0.1654, 0.1151, 0.7908], ["Zr", 0.2735, 0.6275, 0.5399], ["O", 0.2811, 0.98, 0.7704], ["H", 0.3884, 0.5668, 0.283], ["H", 0.5411, 0.5437, 0.2974], ["H", 0.2729, 0.3346, 0.2674], ["H", 0.3646, 0.6757, 0.2616], ["H", 0.0044, 0.3857, 0.8823], ["H", 0.3066, 0.8969, 0.9114], ["H", 0.8018, 0.5594, 0.8944], ["H", 0.5421, 0.8611, 0.8042]]}, "definitions": "The barrier for holes is the channel's valence edge less the insulator's, and that for electrons is the insulator's conduction edge less the channel's. By our own rule, the glass's valence edge passes over one filled level for every 20 anions, which in oxides usually puts it 0.2 to 0.7 eV under the highest, and with nitrogen can put it further. Its conduction edge passes over up to as many empty levels that are spread over fewer than ten atoms.", "run_times": ["r²SCAN and HSE06 on the channel in our DFT code, 2 runs (3 to 12 atoms): 17 to 235 s each on 16 vCPUs (AMD EPYC, Intel Xeon).", "melt, quench and vibrations of the glass with PET-MAD, 6 runs (99 atoms): 2,124 to 2,845 s each on 4 vCPUs (AMD EPYC).", "r²SCAN relaxation of the glass in our DFT code, 6 runs (99 atoms): 138 to 307 s each on 16 vCPUs (AMD EPYC).", "levels of the glass in our DFT code, once with HSE06 and twice with dielectric-dependent PBE0, 6 runs (99 atoms): 221 to 571 s each on 16 vCPUs (AMD EPYC, Intel Xeon).", "melt and quench of the film with PET-MAD, 16 runs (150 atoms): 2,402 to 4,695 s each on 4 vCPUs (AMD EPYC).", "relaxation of the sheet on the film with PET-MAD and D3, 16 runs (186 atoms): 472 to 1,298 s each on 4 vCPUs (AMD EPYC).", "r²SCAN+rVV10 relaxation of the stack in our DFT code, 16 runs (186 atoms): 109 to 322 s each on 16 vCPUs (AMD EPYC, Intel Xeon)."]}